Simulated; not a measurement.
{"formula": "Nb7Fe6B8", "space_group": "P6/m", "property": "magnetic moments under pressure", "method": {"name": "r²SCAN, from cells of slightly less and more volume with the shape and atoms relaxed, at 0 K", "program": "dft", "known_error": "In our tests of r²SCAN on three strongly magnetic metals, the net moment's fall with pressure was within 12% of the measured one in two of them, but three times too small in YFe₂, and in 29 crystals whose d ln m/d ln V was 1 or more, another meta-GGA found no magnetic order in half, and typically differed by a factor of two in the rest."}, "notes": ["The remaining notes are on the crystal's structure and ground state.", "r²SCAN puts the magnetic metals Cr, Fe and Co too low in energy beside many of their compounds, so one that has been made can seem unstable, most of all where that element is among its competing phases.", "r²SCAN can give a metal moments that are too large, or that the real one lacks, and can choose the wrong order."], "caution": "The crystal's structure or ground state is in some doubt; see the notes after the results.", "structure": {"cell": {"a": 9.091, "c": 3.198}, "sites": [["Nb", "1a", 0, 0, 0], ["Nb", "6j", 0.0843, 0.3766, 0], ["Fe", "6k", 0.1612, 0.6451, 0.5], ["B", "2c", "1/3", "2/3", 0], ["B", "6k", 0.0712, 0.8428, 0.5]], "relaxed_in": "r²SCAN", "starting_structure": "a guess, made by putting other elements into another crystal's structure, and relaxing or resizing it with learned potentials"}, "values": {"log_moment_slope_with_log_volume": 3.56, "hydrostatic_bulk_modulus_GPa": 232}, "ground_state": {"method": "r²SCAN", "program": "dft", "energy_above_hull_meV_per_atom": 65, "magnetic_order": "antiferromagnetic"}, "notes_on_the_results": {"notes": ["With 2% less and more volume (steps of 0.02 in ln V), and the shape and atoms relaxed, in the same magnetic order, the pressure changes by +4.90 and −4.37 GPa, which is a bulk modulus of 232 GPa. Each 1% of volume changes a by 0.33% and c by 0.34%.", "The integral of the spin density's size, which is 0.57 μB per atom, changes by −6.70% when squeezed and by +7.52% when stretched, so d ln m/d ln V is 3.56.", "The remaining notes are on the crystal's structure and ground state.", "A non-collinear magnetic order, of which none was calculated, is likely to be lower.", "In its magnetic order, a distortion shifts atoms by up to 0.01 Å, which is averaged out in the structure that is given."]}, "run_times": {"this_property": ["r²SCAN relaxation in a fixed cell, 7 runs (21 atoms, 384 k-points, spin-polarised): from 1.9 min (3 steps) to 6.0 min (2 steps) on 16 vCPUs, summing to 30 min."]}}